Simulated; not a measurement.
{"material": "amorphous Lu₂Zn₂O₅ on Si", "family": "amorphous insulators on silicon, germanium and other cubic channels", "design": {"channel": "Si", "host": "Lu", "guest": "Zn", "share": 0.5, "nitrogen": 0}, "what": "one cell of amorphous Lu₂Zn₂O₅", "formula": "Lu26Zn26O65", "method": "Quenched from the melt with the learned potential PET-MAD, which also gave the vibrations, and relaxed with its cell in r²SCAN (our DFT code). The gap with vibrations is from one snapshot, so its difference from the gap at rest is noisy. A gap is at Γ. It passes over one filled level for every 20 anions, and up to as many empty ones that are spread over fewer than ten atoms. The optical permittivity is from r²SCAN in VASP.", "check_against_measurements": {"summary": "This method failed its check, against internal photoemission from one group on 12 channels and photoemission from seven groups on silicon. Between channels, a change in the insulator's conduction edge over the channel's valence edge was 0.68 eV off (root mean square), where 0.5 was allowed and predicting no change gives 0.70. A change of insulator was 0.69 eV off for electrons, against 0.64, and 0.87 for holes, against 0.92. Without silica, both were about twice as far off as predicting no change. Against internal photoemission, the conduction edges of insulators other than silica lay 0.5 eV too low on silicon, on average, and 0.5 eV too high on germanium. Barriers for holes were 0.7 eV too high on average, and Al₂O₃'s and HfO₂'s on silicon 0.9 to 2.3 eV too high. Nine of the alloy channels weren't compared, SiGe among them. The channel's gap, which the barrier for electrons subtracts, is unchecked, as are the density, the permittivity and the bonds.", "properties": {}}, "caveats": ["By our own rule, a cell is partly crystallised if its cations' strongest Bragg peak is over half a perfect crystal's. Glassy ones have 0.15 to 0.4 of it, and some lie between.", "The hybrid's gaps of these glasses can miss those of real films by about 2 eV either way. Silica's is 9.9 eV against a measured 8.9 (Afanas'ev and Stesmans, 2000)."], "quench_ps": 14.7, "partly_crystallised": false, "density_g_cm3": 7.953, "optical_permittivity_zz": 3.859, "gap_ev": {"r2scan": 2.516, "hse06": 3.684, "dielectric_dependent_pbe0": 4.501, "dielectric_dependent_pbe0_with_vibrations": 4.254}, "cations": {"Lu": {"anions_around": 6.269, "median_bond_angstrom": 2.248}, "Zn": {"anions_around": 4.038, "median_bond_angstrom": 1.988}}, "largest_force_left_ev_angstrom": 0.048, "structure_from_learned_potential": {"lattice_angstrom": [[11.466, 0.0, 0.0], [0.0, 11.466, 0.0], [0.0, 0.0, 11.466]], "sites_fractional": [["O", 0.6421, 0.0951, 0.8367], ["Lu", 0.3311, 0.6681, 0.2379], ["Zn", 0.6169, 0.7977, 0.2085], ["O", 0.2361, 0.8625, 0.7098], ["Lu", 0.0856, 0.8313, 0.8186], ["O", 0.2006, 0.0578, 0.2167], ["Zn", 0.1361, 0.4321, 0.6876], ["Zn", 0.2781, 0.6914, 0.7186], ["Zn", 0.9083, 0.7171, 0.9755], ["Zn", 0.5387, 0.5283, 0.1218], ["O", 0.2368, 0.3053, 0.3928], ["Lu", 0.7851, 0.0971, 0.4772], ["O", 0.9332, 0.7081, 0.4111], ["Zn", 0.7206, 0.3628, 0.2817], ["O", 0.4683, 0.79, 0.2868], ["O", 0.3068, 0.2992, 0.1564], ["Lu", 0.2505, 0.0565, 0.7268], ["Lu", 0.8021, 0.8287, 0.7193], ["O", 0.8066, 0.3847, 0.1288], ["Zn", 0.5746, 0.9858, 0.7356], ["O", 0.1695, 0.6742, 0.505], ["O", 0.2764, 0.1626, 0.885], ["O", 0.767, 0.3894, 0.66], ["O", 0.5936, 0.649, 0.5202], ["O", 0.8967, 0.8644, 0.8898], ["Zn", 0.2202, 0.0911, 0.0382], ["O", 0.3126, 0.8128, 0.1123], ["O", 0.2874, 0.4627, 0.6106], ["Zn", 0.0271, 0.5734, 0.1553], ["O", 0.5932, 0.4889, 0.9621], ["O", 0.7538, 0.3373, 0.8835], ["Zn", 0.6622, 0.3374, 0.0263], ["O", 0.4207, 0.9954, 0.8038], ["O", 0.1575, 0.9409, 0.9654], ["O", 0.5679, 0.3925, 0.2148], ["O", 0.8215, 0.6498, 0.636], ["Zn", 0.7938, 0.5537, 0.0987], ["Lu", 0.4967, 0.1229, 0.484], ["Zn", 0.4323, 0.186, 0.1354], ["O", 0.9844, 0.8271, 0.656], ["Zn", 0.8941, 0.3697, 0.5382], ["Zn", 0.2465, 0.4402, 0.0771], ["Lu", 0.9939, 0.0005, 0.5936], ["Lu", 0.7617, 0.2084, 0.7398], ["O", 0.1711, 0.0246, 0.5342], ["Lu", 0.7645, 0.622, 0.4608], ["Lu", 0.5552, 0.8281, 0.4569], ["Zn", 0.0201, 0.2221, 0.7213], ["O", 0.1203, 0.6353, 0.752], ["O", 0.9167, 0.2034, 0.5798], ["O", 0.1738, 0.2504, 0.6686], ["O", 0.5714, 0.8762, 0.9797], ["Lu", 0.3531, 0.9527, 0.2528], ["O", 0.8359, 0.1312, 0.0499], ["O", 0.4531, 0.3234, 0.8059], ["Lu", 0.6807, 0.0334, 0.0165], ["Lu", 0.9263, 0.3343, 0.9687], ["O", 0.5366, 0.5293, 0.7173], ["O", 0.5756, 0.1906, 0.0458], ["O", 0.4696, 0.145, 0.2964], ["O", 0.7698, 0.4353, 0.4255], ["Lu", 0.9805, 0.0502, 0.9525], ["Lu", 0.5352, 0.7132, 0.7132], ["O", 0.9795, 0.9358, 0.1588], ["Lu", 0.4309, 0.4978, 0.8734], ["Lu", 0.4636, 0.1637, 0.8878], ["O", 0.6179, 0.8639, 0.6414], ["O", 0.9052, 0.6876, 0.1547], ["O", 0.7455, 0.1937, 0.3113], ["O", 0.9144, 0.1831, 0.8402], ["Zn", 0.1666, 0.2368, 0.2372], ["O", 0.6539, 0.6559, 0.1228], ["Zn", 0.8749, 0.1962, 0.1966], ["O", 0.6496, 0.1837, 0.5787], ["Lu", 0.4505, 0.5339, 0.5393], ["Lu", 0.2594, 0.8506, 0.5163], ["O", 0.0656, 0.0257, 0.7684], ["Zn", 0.6375, 0.7242, 0.973], ["Zn", 0.1001, 0.5457, 0.9051], ["O", 0.0384, 0.3895, 0.8199], ["O", 0.0851, 0.7078, 0.9819], ["Lu", 0.8612, 0.8442, 0.2828], ["O", 0.0795, 0.2006, 0.0141], ["Lu", 0.0058, 0.6514, 0.5979], ["Lu", 0.187, 0.4867, 0.4372], ["O", 0.1508, 0.5877, 0.2689], ["Lu", 0.4157, 0.3547, 0.3146], ["O", 0.8132, 0.0044, 0.6481], ["Lu", 0.1268, 0.835, 0.112], ["O", 0.3901, 0.7212, 0.5851], ["O", 0.9256, 0.9789, 0.4063], ["O", 0.2523, 0.4487, 0.9029], ["O", 0.7004, 0.946, 0.1844], ["Zn", 0.2145, 0.1862, 0.5073], ["O", 0.3742, 0.5526, 0.1003], ["O", 0.3648, 0.5285, 0.3692], ["Zn", 0.3568, 0.3127, 0.6704], ["O", 0.7078, 0.7676, 0.3562], ["O", 0.8609, 0.5573, 0.9372], ["O", 0.0319, 0.4661, 0.546], ["O", 0.0108, 0.2095, 0.286], ["Zn", 0.6317, 0.0739, 0.2721], ["O", 0.0727, 0.4504, 0.06], ["O", 0.2106, 0.8288, 0.3173], ["Lu", 0.7266, 0.5092, 0.8031], ["O", 0.369, 0.1553, 0.6085], ["O", 0.392, 0.0357, 0.0653], ["Lu", 0.3896, 0.8729, 0.9518], ["O", 0.4008, 0.6996, 0.8471], ["Zn", 0.6522, 0.3556, 0.5428], ["O", 0.4011, 0.9519, 0.4472], ["Zn", 0.0885, 0.7215, 0.3615], ["O", 0.4967, 0.3513, 0.4847], ["Zn", 0.1753, 0.2954, 0.8966], ["Zn", 0.0401, 0.0398, 0.2867], ["O", 0.6892, 0.7049, 0.8218], ["O", 0.6334, 0.9989, 0.4278]]}, "structure_after_r2scan": {"lattice_angstrom": [[11.767, -0.004, -0.119], [-0.004, 11.142, 0.061], [-0.119, 0.061, 11.611]], "sites_fractional": [["O", 0.6436, 0.0929, 0.8373], ["Lu", 0.3273, 0.6743, 0.2516], ["Zn", 0.6157, 0.7925, 0.2099], ["O", 0.2316, 0.8622, 0.7096], ["Lu", 0.087, 0.8326, 0.8199], ["O", 0.1969, 0.0449, 0.2065], ["Zn", 0.1381, 0.4409, 0.6911], ["Zn", 0.279, 0.6897, 0.7167], ["Zn", 0.9114, 0.7185, 0.9811], ["Zn", 0.5348, 0.5208, 0.1235], ["O", 0.2375, 0.3088, 0.3866], ["Lu", 0.7796, 0.0929, 0.4766], ["O", 0.9321, 0.7057, 0.4173], ["Zn", 0.7149, 0.3568, 0.2772], ["O", 0.4702, 0.7937, 0.2855], ["O", 0.3058, 0.2866, 0.1542], ["Lu", 0.2506, 0.0575, 0.7245], ["Lu", 0.8021, 0.8323, 0.7243], ["O", 0.8035, 0.3772, 0.1253], ["Zn", 0.5717, 0.9943, 0.7272], ["O", 0.1624, 0.6807, 0.5108], ["O", 0.2781, 0.166, 0.8776], ["O", 0.7662, 0.39, 0.6491], ["O", 0.5938, 0.6449, 0.5232], ["O", 0.8975, 0.8697, 0.8917], ["Zn", 0.2256, 0.0988, 0.0337], ["O", 0.3147, 0.8096, 0.1114], ["O", 0.2902, 0.4699, 0.6224], ["Zn", 0.0287, 0.5771, 0.1584], ["O", 0.578, 0.4817, 0.9681], ["O", 0.7537, 0.3431, 0.8747], ["Zn", 0.668, 0.3352, 0.015], ["O", 0.4229, 0.9905, 0.8022], ["O", 0.1515, 0.9486, 0.963], ["O", 0.5631, 0.3807, 0.2201], ["O", 0.8217, 0.6461, 0.6435], ["Zn", 0.7929, 0.5514, 0.101], ["Lu", 0.493, 0.1307, 0.4778], ["Zn", 0.4475, 0.1948, 0.1356], ["O", 0.9783, 0.8288, 0.6651], ["Zn", 0.8938, 0.3705, 0.5344], ["Zn", 0.2432, 0.4364, 0.0833], ["Lu", 0.9928, 0.0041, 0.5911], ["Lu", 0.7616, 0.2063, 0.7368], ["O", 0.1657, 0.0234, 0.5304], ["Lu", 0.7613, 0.6193, 0.4669], ["Lu", 0.5532, 0.8276, 0.4562], ["Zn", 0.0231, 0.2253, 0.7172], ["O", 0.1227, 0.6357, 0.7542], ["O", 0.918, 0.2015, 0.5752], ["O", 0.1725, 0.2536, 0.6604], ["O", 0.5717, 0.8714, 0.9891], ["Lu", 0.3582, 0.9606, 0.2525], ["O", 0.8439, 0.1298, 0.0446], ["O", 0.4514, 0.3139, 0.7988], ["Lu", 0.6911, 0.0304, 0.0156], ["Lu", 0.9276, 0.3459, 0.9619], ["O", 0.5445, 0.5307, 0.7197], ["O", 0.5833, 0.1861, 0.0439], ["O", 0.4702, 0.1295, 0.2888], ["O", 0.7691, 0.4324, 0.4188], ["Lu", 0.9834, 0.0575, 0.9435], ["Lu", 0.5318, 0.7205, 0.7168], ["O", 0.982, 0.9222, 0.174], ["Lu", 0.4342, 0.4897, 0.8622], ["Lu", 0.4639, 0.155, 0.893], ["O", 0.6181, 0.8676, 0.6389], ["O", 0.8978, 0.6803, 0.1566], ["O", 0.7522, 0.1864, 0.3067], ["O", 0.9161, 0.1939, 0.8338], ["Zn", 0.1679, 0.229, 0.2317], ["O", 0.651, 0.6477, 0.1248], ["Zn", 0.876, 0.2015, 0.1923], ["O", 0.6463, 0.1819, 0.5774], ["Lu", 0.4529, 0.5282, 0.5462], ["Lu", 0.2614, 0.8531, 0.5149], ["O", 0.0679, 0.0342, 0.7631], ["Zn", 0.639, 0.715, 0.9746], ["Zn", 0.1119, 0.5524, 0.9107], ["O", 0.0473, 0.396, 0.822], ["O", 0.0829, 0.7125, 0.9878], ["Lu", 0.8582, 0.8378, 0.2846], ["O", 0.0828, 0.206, 0.009], ["Lu", 0.0032, 0.6545, 0.5994], ["Lu", 0.1847, 0.4901, 0.4443], ["O", 0.1459, 0.5869, 0.277], ["Lu", 0.4028, 0.3769, 0.3025], ["O", 0.8144, 0.009, 0.651], ["Lu", 0.1347, 0.8485, 0.1148], ["O", 0.3917, 0.7228, 0.5881], ["O", 0.919, 0.9777, 0.4098], ["O", 0.2614, 0.4545, 0.9156], ["O", 0.7068, 0.9407, 0.1839], ["Zn", 0.2128, 0.1875, 0.5011], ["O", 0.3726, 0.5243, 0.1529], ["O", 0.3564, 0.5408, 0.3882], ["Zn", 0.3445, 0.3065, 0.6737], ["O", 0.7049, 0.7639, 0.3584], ["O", 0.856, 0.5561, 0.9381], ["O", 0.0323, 0.4653, 0.5493], ["O", 0.0154, 0.2089, 0.2768], ["Zn", 0.6333, 0.0682, 0.2692], ["O", 0.0748, 0.4552, 0.0601], ["O", 0.2161, 0.8262, 0.3215], ["Lu", 0.7328, 0.5167, 0.787], ["O", 0.3633, 0.1525, 0.5992], ["O", 0.3922, 0.0428, 0.0573], ["Lu", 0.3964, 0.8688, 0.956], ["O", 0.4014, 0.6975, 0.8472], ["Zn", 0.6526, 0.3541, 0.53], ["O", 0.4006, 0.9531, 0.4458], ["Zn", 0.0848, 0.7267, 0.3644], ["O", 0.4966, 0.3507, 0.4716], ["Zn", 0.1775, 0.2996, 0.8975], ["Zn", 0.034, 0.0374, 0.2896], ["O", 0.6865, 0.7105, 0.8237], ["O", 0.6288, 0.0002, 0.4259]]}, "run_times": ["r²SCAN and HSE06 on the channel's crystal in our DFT code (8 atoms): 26 s on 16 vCPUs (Intel Xeon).", "melt, quench and vibrations of the glass with PET-MAD, 6 runs (117 atoms): 1,003 to 3,613 s each on 4 vCPUs (AMD EPYC, Intel Xeon).", "r²SCAN relaxation of the glass in our DFT code, 6 runs (117 atoms): 285 to 1,067 s each on 16 vCPUs (AMD EPYC, Intel Xeon).", "levels of the glass in our DFT code, once with HSE06 and twice with dielectric-dependent PBE0, 6 runs (117 atoms): 685 to 1,386 s each on 16 vCPUs (AMD EPYC, Intel Xeon).", "melt and quench of the insulator on the channel with PET-MAD, 10 runs (230 atoms): 539 to 2,230 s each on 16 vCPUs (AMD EPYC, Intel Xeon).", "r²SCAN relaxation of the stack in our DFT code, 10 runs (230 atoms): 140 to 418 s each on 16 vCPUs (AMD EPYC, Intel Xeon)."]}